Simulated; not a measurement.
{"formula": "MgAu8In2", "space_group": "C2/m", "property": "Mössbauer parameters", "of": {"nucleus": "197Au"}, "method": {"name": "r²SCAN", "program": "dft", "known_error": "Those of linear gold(I) were 11 to 38% too small, and those of square-planar gold(III) up to 1.9 mm/s off, most of all where the measured one is near zero."}, "notes": ["Spin–orbit coupling is left out, which can move the gradients at and beside Au and In. In our tests it moved some heavy elements' by next to nothing, and Bi's in Bi₂Se₃ by over half."], "caution": "Some of these results are doubtful; see the notes after them.", "structure": {"cell": {"a": 15.441, "b": 4.073, "c": 6.705, "beta": 107.86}, "sites": [["Mg", "2a", 0, 0, 0], ["Au", "4i", 0.0885, 0, 0.4481], ["Au", "4i", 0.1727, 0, 0.9194], ["Au", "4i", 0.3588, 0, 0.8], ["Au", "4i", 0.4603, 0, 0.2566], ["In", "4i", 0.2845, 0, 0.3437]], "relaxed_in": "r²SCAN", "starting_structure": "a calculated one from the Alexandria database"}, "values": {"sites": {"Au1": {"isomer_shift_mm_per_s": null, "quadrupole_splitting_mm_per_s": 0.49, "Vzz_1e21_V_per_m2": 4.64, "asymmetry": 0.02, "Vzz_axis": "at 47° to its shortest bond (to Au)"}, "Au2": {"isomer_shift_mm_per_s": null, "quadrupole_splitting_mm_per_s": 0.55, "Vzz_1e21_V_per_m2": 5.22, "asymmetry": 0.02, "Vzz_axis": "towards a neighbouring Mg"}, "Au3": {"isomer_shift_mm_per_s": null, "quadrupole_splitting_mm_per_s": -1.02, "Vzz_1e21_V_per_m2": -8.8, "asymmetry": 0.78, "Vzz_axis": "at 45° to its shortest bond (to Au)"}, "Au4": {"isomer_shift_mm_per_s": null, "quadrupole_splitting_mm_per_s": 0.84, "Vzz_1e21_V_per_m2": 7.42, "asymmetry": 0.67, "Vzz_axis": "at 46° to its shortest bond (to Mg)"}}}, "ground_state": {"method": "r²SCAN", "program": "dft", "energy_above_hull_meV_per_atom": 24, "magnetic_order": "none"}, "notes_on_the_results": {"notes": ["The parameters are for atoms at rest. Velocities are for the γ ray of 77.3 keV. The splitting has the sign of eQVzz, for the ground level's tabulated quadrupole moment Q of +547 mb (Stone, IAEA, INDC(NDS)-0833, 2021). A site's number counts its element's sites in the structure's order.", "At Au1 the isomer shift comes out as +0.50 mm/s.", "At Au1, a coarser mesh of k-points changes the quadrupole splitting by 0.04 mm/s.", "At Au2 the isomer shift comes out as +0.70 mm/s.", "At Au2, a coarser mesh of k-points changes the quadrupole splitting by 0.05 mm/s.", "At Au3 the isomer shift comes out as +0.92 mm/s.", "At Au3, a coarser mesh of k-points changes the quadrupole splitting by 0.06 mm/s.", "At Au4 the isomer shift comes out as +0.77 mm/s.", "By Löwdin's projections in the DFT code, Au2's d orbitals hold 9.73 electrons, and dxy + dx²−y² − (dxz + dyz)/2 − dz² is −0.02, with z along the axis of Vzz; Au3's d orbitals hold 9.73 electrons, and dxy + dx²−y² − (dxz + dyz)/2 − dz² is +0.01, with z along the axis of Vzz; Au4's d orbitals hold 9.77 electrons, and dxy + dx²−y² − (dxz + dyz)/2 − dz² is −0.02, with z along the axis of Vzz. These counts move charge from anions to cations, so they compare only between sites with like neighbours, and to about 0.03 electron. A positive imbalance makes Vzz more positive, but uneven p orbitals, which aren't counted, often outweigh it.", "The isomer shift is against a source in Pt, from the density at the nucleus by a straight line that is fitted to the measured shifts of 12 sites. It misses those by nearly a fifth of their range, so the shift isn't given as a value.", "The remaining notes are on the crystal's structure and ground state.", "Another structure of this formula, one from Alexandria in space group Immm, lies 11 meV per atom below the crystal."]}, "run_times": {"this_property": ["r²SCAN single point with electric field gradients (11 atoms, 1,024 k-points): 28 s on 16 vCPUs (AMD EPYC).", "r²SCAN single point with electric field gradients on a coarser k-mesh as a check (11 atoms, 450 k-points): 91 s on 4 vCPUs (Intel Xeon).", "r²SCAN single point (11 atoms, 450 k-points): 29 s on 16 vCPUs (Intel Xeon).", "Together these used 21 vCPU-minutes."]}}